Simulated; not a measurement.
{"formula": "YTaN2", "space_group": "R-3m", "property": "Bader charges", "method": {"name": "r²SCAN, with Bader's analysis of the density", "program": "our DFT code", "known_error": "In our tests on over 100 crystals, our DFT code's and VASP's mean charges of an element differed by 0.01 e in the median, and by about 0.3 e at most, in perchlorates, where our DFT code's match a calculation with all the electrons."}, "notes": ["A Bader charge is not an oxidation state: in a salt it's usually smaller, and in an alloy it also counts how the atoms share the space.", "Our own script averages the atoms' charges, and gives any maximum of the density on a bond between two like atoms of a non-metal or metalloid to those atoms.", "Electrons between the atoms, as in an electride, count as an atom's unless the density has a maximum there.", "The values leave out spin–orbit coupling."], "caution": "The crystal's structure or ground state is in some doubt; see the notes after the results.", "values": {"mean_charges_e": {"Y": 1.76, "Ta": 2.07, "N": -1.92}, "mean_basin_volumes_Å3": {"Y": 12.5, "Ta": 11.5, "N": 12.3}}, "structure": {"cell": {"a": 3.235, "c": 16.092}, "sites": [["Y", "3a", 0, 0, 0], ["Ta", "3b", 0, 0, 0.5], ["N", "6c", 0, 0, 0.2401]], "relaxed_in": "r²SCAN", "starting_structure": "a calculated one from the Alexandria database"}, "ground_state": {"method": "r²SCAN", "program": "our DFT code", "energy_above_hull_meV_per_atom": 110, "magnetic_order": "none"}, "notes_on_the_results": {"notes": ["The remaining notes are on the crystal's structure and ground state.", "Another structure of this formula, one built by analogy with a form of ScTaN₂, in space group P6_3/mmc, lies 86 meV per atom below the crystal."]}, "run_times": {"this_property": ["Our DFT code, r²SCAN single point with Bader charges (4 atoms, 5,324 k-points): 17 s on 4 vCPUs (AMD EPYC)."]}}